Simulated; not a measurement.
{"formula": "CuAlSeS", "space_group": "Cc", "property": "Raman spectrum", "method": {"name": "harmonic modes at Γ, from force constants, Born charges and Raman tensors by perturbation theory in r²SCAN, with Placzek's formula for a powder's areas at 532 nm and 300 K, off resonance", "program": "The DFT code, with our own scripts for the modes, their symmetries and their areas", "known_error": "In our tests on 40 insulators, half of 110 measured Raman lines were met within 1.4%, and nine in ten within 7%; the line of largest area was the one that is measured strongest in 8 of 10 crystals (whose spectra we took from memory), and no efficiency was set against a measured one."}, "notes": ["Strongest means of largest area. Widths aren't calculated, and a narrow line may stand taller.", "Only a few kinds of bond are examined in naming a mode's motion, so it may also stretch others.", "The remaining notes are on the crystal's structure and ground state.", "r²SCAN puts Cu's and Ag's filled d levels too high, so such a compound's gap is typically 0.6 to 1.1 eV too narrow, and can close."], "caution": "Some of these results are doubtful; see the notes after them.", "structure": {"cell": {"a": 7.699, "b": 7.698, "c": 6.584, "beta": 125.29}, "sites": [["Cu", "4a", 0, 0.1403, 0], ["Al", "4a", 0.0209, 0.3812, 0.5003], ["Se", "4a", 0.1401, 0.1245, 0.7501], ["S", "4a", 0.1361, 0.3801, 0.2506]], "relaxed_in": "r²SCAN", "starting_structure": "a calculated one from the Open Quantum Materials Database"}, "values": {"lines_allowed_by_symmetry": 21, "strongest_line_cm-1": 258, "strongest_line_percent_of_area": 50, "strongest_line_efficiency_1e-9_per_cm_per_sr": 1200, "total_efficiency_1e-9_per_cm_per_sr": 2400, "lines": [{"frequency_cm-1": 73, "symmetry": "A″", "area_percent_of_strongest": 3, "kinetic_energy_and_motion": "Cu 67%, Se 23%"}, {"frequency_cm-1": 74, "symmetry": "A′", "area_percent_of_strongest": 3, "kinetic_energy_and_motion": "Cu 69%, Se 18%"}, {"frequency_cm-1": 101, "symmetry": "A″", "area_percent_of_strongest": 2, "kinetic_energy_and_motion": "Cu 81%"}, {"frequency_cm-1": 104, "symmetry": "A′", "area_percent_of_strongest": 1, "kinetic_energy_and_motion": "Cu 49%, Se 28%, Al 16%"}, {"frequency_cm-1": 126, "symmetry": "A″", "area_percent_of_strongest": "<1", "kinetic_energy_and_motion": "Cu 44%, Se 33%, Al 17%"}, {"frequency_cm-1": 130, "symmetry": "A′", "area_percent_of_strongest": "<1", "kinetic_energy_and_motion": "Cu 45%, Al 24%, S 21%"}, {"frequency_cm-1": 168, "symmetry": "A″", "area_percent_of_strongest": 7, "kinetic_energy_and_motion": "Se 56%, Cu 31%"}, {"frequency_cm-1": 172, "symmetry": "A′", "area_percent_of_strongest": 17, "kinetic_energy_and_motion": "Se 53%, Cu 30%"}, {"frequency_cm-1": 184, "symmetry": "A″", "area_percent_of_strongest": 9, "kinetic_energy_and_motion": "Se 77%, Cu 22%"}, {"frequency_cm-1": 186, "symmetry": "A′", "area_percent_of_strongest": 17, "kinetic_energy_and_motion": "Se 60%, Cu 24%"}, {"frequency_cm-1": 237, "symmetry": "A″", "area_percent_of_strongest": 4, "kinetic_energy_and_motion": "S 46%, Al 24%, Cu 17%; stretches Cu–S"}, {"frequency_cm-1": 258, "symmetry": "A′", "area_percent_of_strongest": 100, "kinetic_energy_and_motion": "S 59%, Se 22%, Al 16%"}, {"frequency_cm-1": 269, "symmetry": "A″", "area_percent_of_strongest": "<1", "kinetic_energy_and_motion": "S 62%, Se 22%"}, {"frequency_cm-1": 275, "symmetry": "A′", "area_percent_of_strongest": 28, "kinetic_energy_and_motion": "S 80%, Cu 16%; stretches Cu–S"}, {"frequency_cm-1": 289, "symmetry": "A″", "area_percent_of_strongest": 6, "kinetic_energy_and_motion": "S 66%, Se 16%, Al 15%; stretches Cu–S"}, {"frequency_cm-1": 344, "symmetry": "A′", "area_percent_of_strongest": "<1", "kinetic_energy_and_motion": "Al 74%, Se 26%"}, {"frequency_cm-1": 368, "symmetry": "A″", "area_percent_of_strongest": "<1", "kinetic_energy_and_motion": "Al 86%"}, {"frequency_cm-1": 399, "symmetry": "A′", "area_percent_of_strongest": 1, "kinetic_energy_and_motion": "Al 67%, S 30%; stretches Al–S"}, {"frequency_cm-1": 405, "symmetry": "A″", "area_percent_of_strongest": "<1", "kinetic_energy_and_motion": "S 52%, Al 46%; stretches Al–S"}, {"frequency_cm-1": 427, "symmetry": "A″", "area_percent_of_strongest": "<1", "kinetic_energy_and_motion": "Al 66%, S 34%; stretches Al–S"}, {"frequency_cm-1": 430, "symmetry": "A′", "area_percent_of_strongest": "<1", "kinetic_energy_and_motion": "S 51%, Al 49%; stretches Al–S"}], "optical_modes_by_where_symmetry_allows_them": {"Raman and infrared": "10A′ + 11A″"}, "mean_electronic_permittivity": 6.47}, "ground_state": {"method": "r²SCAN", "program": "dft", "energy_above_hull_meV_per_atom": 5, "magnetic_order": "none"}, "notes_on_the_results": {"notes": ["In the vibration at 258 cm⁻¹, with the largest move of an atom taken as 0.1 Å, the first-order changes of length include +0.02 Å for Al–S (2.27 to 2.28 Å long), −0.10 to −0.03 Å for Cu–S (2.29 Å long), +0.05 to +0.06 Å for Al–Se (2.39 Å long) and −0.02 to −0.01 Å for Cu–Se (2.44 Å long).", "With a least direct gap of only 1.88 eV in r²SCAN, the Raman strengths are rough, and in our test a gap of 1.2 eV gave ZnO the wrong strongest line. They grow fast as a gap narrows, so any error in the gap shows in them, and a laser of 2.33 eV that is near the real gap, or above it, gives other strengths, by resonance.", "Polar modes are given at their transverse frequencies, with only the Raman area that is scattered within about 15 cm⁻¹ of those. Their longitudinal and oblique waves scatter at other frequencies, up to 473 cm⁻¹, and are left out of the lines, the total and the shares.", "A separate calculation of its harmonic spectrum, by frozen waves, found no imaginary mode at its own wavevectors."]}, "run_times": {"this_property": ["r²SCAN DFPT Γ-point phonons, permittivity and Born charges with their ground state (8 atoms, 100 k-points, further k-points of its own for the field's response): 51 s on 16 vCPUs (AMD EPYC).", "r²SCAN DFPT Raman tensors and χ⁽²⁾ with their ground state (8 atoms, 100 k-points, 448-point k-mesh for the density and further k-points of its own for the field's response): 3.0 min on 16 vCPUs (AMD EPYC).", "Together these used 61 vCPU-minutes."]}}